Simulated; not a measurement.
{"formula": "Mg2Hf3Zr2", "space_group": "Cmmm", "property": "Bader charges", "method": {"name": "r²SCAN, with Bader's analysis of the density", "program": "our DFT code", "known_error": "In our tests on over 100 crystals, our DFT code's and VASP's mean charges of an element differed by 0.01 e in the median, and by about 0.3 e at most, in perchlorates, where our DFT code's match a calculation with all the electrons."}, "notes": ["Sites are numbered by element in the order of the structure's list, and are given only where an element's atoms differ by 0.05 e or more.", "A Bader charge is not an oxidation state: in a salt it's usually smaller, and in an alloy it also counts how the atoms share the space.", "Our own script averages the atoms' charges, and gives any maximum of the density on a bond between two like atoms of a non-metal or metalloid to those atoms.", "Electrons between the atoms, as in an electride, count as an atom's unless the density has a maximum there.", "The values leave out spin–orbit coupling."], "structure": {"cell": {"a": 3.14, "b": 33.334, "c": 3.118}, "sites": [["Mg", "4i", 0, 0.2087, 0], ["Hf", "2c", 0.5, 0, 0.5], ["Hf", "4i", 0, 0.0679, 0], ["Zr", "4j", 0, 0.3654, 0.5]], "relaxed_in": "r²SCAN", "starting_structure": "a calculated one from the Alexandria database"}, "values": {"mean_charges_e": {"Mg": 0.32, "Hf": 0.01, "Zr": -0.34}, "charges_of_unlike_sites_e": {"Hf1": -0.11, "Hf2": 0.07}, "mean_basin_volumes_Å3": {"Mg": 20.6, "Hf": 22.1, "Zr": 27.8}}, "ground_state": {"method": "r²SCAN", "program": "our DFT code", "energy_above_hull_meV_per_atom": 75, "magnetic_order": "none"}, "run_times": {"this_property": ["Our DFT code, r²SCAN single point with Bader charges (7 atoms, 512 k-points): 64 s on 4 vCPUs (Intel Xeon)."]}}